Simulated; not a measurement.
{"formula": "Zr2OS3", "space_group": "C2/m", "property": "band gap", "method": {"name": "HSE06, without phonons or spin–orbit coupling, but for the values that name the coupling", "program": "dft", "known_error": "In our tests on 150 semiconductors to which it gave 1 to 4 eV, HSE06 missed the measured gap by 0.3 eV on average, and was up to about 1 eV too narrow in ionic ones."}, "notes": ["HSE06's band edges were sought on its k-mesh, at points where the ground state's bands lie at or near their edges, and where its own levels pointed to a narrower gap. So a place that symmetry doesn't fix is usually taken from those bands, and is only rough.", "Coordinates of k are in the reciprocal axes of the conventional cell."], "values": {"band_gap_eV": 1.95, "gap_type": "indirect", "valence_top_at": "Γ", "conduction_bottom_at": "near k = (1, 0.22, −0.48)", "least_direct_gap_eV": 2.14, "least_direct_gap_at": "zone-boundary point k = (1, 0, 0)", "band_gap_with_spin_orbit_eV": 1.95}, "structure": {"cell": {"a": 14.37, "b": 3.705, "c": 9.599, "beta": 117.14}, "sites": [["Zr", "4i", 0.0967, 0, 0.4405], ["Zr", "4i", 0.3541, 0, 0.188], ["O", "4i", 0.0698, 0, 0.6446], ["S", "4i", 0.1559, 0, 1.0009], ["S", "4i", 0.2749, 0, 0.3806], ["S", "4i", 0.4512, 0, 0.7602]], "relaxed_in": "r²SCAN", "starting_structure": "a calculated one from the Alexandria database"}, "ground_state": {"method": "r²SCAN", "program": "dft", "energy_above_hull_meV_per_atom": 81, "band_gap_eV": 1.4, "magnetic_order": "none"}, "notes_on_the_results": {"notes": ["Spin–orbit coupling doesn't change the gap in r²SCAN on this structure, and so is taken not to change HSE06's."]}, "run_times": {"this_property": ["HSE06 single point with band energies (12 atoms, 81 k-points, bands at 9 k-points): 26 s on 16 vCPUs (AMD EPYC).", "r²SCAN+SOC single point with band energies (12 atoms, 48 k-points, with a search for the band edges over many further k-points): 11 s on 16 vCPUs (AMD EPYC).", "Together these used 9.9 vCPU-minutes.", "Of these, the runs added for a study of the band edges with spin–orbit coupling (methods run: r²SCAN+SOC) used 2.9 vCPU-minutes.", "A calculation may also rest on runs that weren't added for it."]}}